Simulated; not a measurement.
{"formula": "Ba2MgAs2", "space_group": "Cmc2_1", "property": "point defect", "of": {"defect": "interstitial Mg"}, "method": {"name": "r²SCAN+rVV10 supercell at one k-point, searched from several starting structures in PBEsol, corrected for its size, and set against HSE06's band edges", "program": "VASP 6.6.1, with our DFT code for the band edges and the permittivity, and pydefect 0.10.1 for the correction"}, "notes": ["Charges from +2 to 0 were calculated, in a supercell of 50 atoms whose images lie 12.1 Å apart. There, at one mean-value k-point, away from Γ, VASP relaxed seven defect structures with PBEsol, and then, with r²SCAN+rVV10, the best at each charge that the defect held. A relaxation stops, often at its first step in the second functional, once it is predicted to gain under 4 meV more in the first or 8 meV in the second, and that gain is counted. One that runs out of steps may have up to 50 meV left. The size correction (after Kumagai and Oba) uses a static permittivity of 15.2 to 15.7 by axis.", "Only its likeliest places were calculated, so a lower one may have been missed. Only the nearest neighbours are listed, so longer bonds may be left out.", "The remaining notes are on the crystal's structure and ground state.", "The gap in r²SCAN+rVV10 is typically 20 to 30% too narrow, by our tests."], "caution": "Some of these results are doubtful; see the notes after them.", "structure": {"cell": {"a": 4.58, "b": 17.3, "c": 8.138}, "sites": [["Ba", "4a", 0, 0.0422, 0], ["Ba", "4a", 0, 0.2037, 0.3275], ["Mg", "4a", 0, 0.4072, 0.1411], ["As", "4a", 0, 0.168, 0.7135], ["As", "4a", 0, 0.4437, 0.8031]], "relaxed_in": "r²SCAN+rVV10", "starting_structure": "a calculated one from the Open Quantum Materials Database"}, "values": {"host_band_gap_eV": 1.46, "stable_charges": [2, 0], "further_charges_may_be_stable": true, "transition_levels": [{"charges": "+2/0", "above_valence_band_eV": 1.16, "below_conduction_band_eV": 0.3}], "formation_energy_with_fermi_level_at_valence_band_top_eV": {"+2": -0.45, "+1": 0.8, "0": 1.88}, "formation_energy_with_fermi_level_in_mid_gap_eV": 1.02, "growth_for_these_energies": {"favours_the_defect": "most", "chemical_potentials_from_elements_at_0_K_eV": {"Mg": 0.0}, "in_equilibrium_with": ["elemental Mg"]}, "opposite_growth": {"chemical_potentials_from_elements_at_0_K_eV": {"Mg": -0.95}, "in_equilibrium_with": ["solid BaMg₂As₂ from the Materials Project", "solid Ba₅As₄ (structure by analogy)"], "adds_to_formation_energy_eV": 0.95}, "capture_of_a_carrier": {"charge_before": 0, "captures": "hole", "zero_phonon_line_eV": 1.08, "relaxation_energy_eV": 0.26, "mean_phonon_energy_meV": 22, "huang_rhys_factor": null, "classical_barrier_to_nonradiative_capture_eV": 0.64, "emission_peak_if_radiative_eV": 0.82, "emission_width_at_300_K_eV": 0.28}}, "ground_state": {"method": "r²SCAN+rVV10", "program": "our DFT code", "energy_above_hull_meV_per_atom": 0, "magnetic_order": "none"}, "notes_on_the_results": {"notes": ["Aligned by the mean electrostatic potential, HSE06's valence-band top lies 0.23 eV below r²SCAN+rVV10's, and its conduction-band bottom 0.12 eV above r²SCAN+rVV10's, whose gap is 1.11 eV with the supercell's settings. Unless it is said below, a deep level stays put while those edges move, so its depth changes by that edge's shift.", "The level (+2/0) takes more than one electron at once, but there the charge +1 lies 0.08 eV higher, so near that a negative U isn't shown.", "At a charge of +2, it has 4 As at 2.79 to 3.03 Å, 1 Ba at 3.23 Å and 1 Mg at 3.34 Å, and one Ba atom has moved 0.7 Å away from it. At a charge of 0, it has 2 As at 2.75 to 2.86 Å and 2 Ba at 3.17 to 3.35 Å.", "At a charge of 0 the defect can capture a hole from the valence-band top, which frees 1.08 eV. The atoms then move, by 6.4 amu^½ Å in mass-weighted distance, and give 0.26 eV to phonons, so the emission peaks at 0.82 eV. Of that relaxation, 0.10 eV is the correction for the cell's size, mostly for the ions' polarisation beyond it. The motion and its forces are only those within the cell. By the forces that set off that motion, the phonons' mean energy is 22 meV, and so the Huang–Rhys factor is 12. That makes the band 0.18 eV wide at half its height in the cold, and 0.28 eV at 300 K. The two states' parabolas cross 0.64 eV up, which is the classical barrier to capture without light. Any error in HSE06's gap passes into these energies. This capture is at the level (+1/0), 1.08 eV above the valence-band top and 0.38 eV below the conduction-band bottom. That isn't among the levels above, since the state at a charge of +1 misses being stable by 0.08 eV where it comes nearest. In that state, with one unpaired electron, it has 4 As at 2.79 to 3.39 Å and 2 Ba at 3.21 to 3.40 Å. Stiff modes rule the phonons' mean energy, and far softer ones the atoms' motion, so that Huang–Rhys factor can't be trusted. In our tests in GaN, this method's emission peaks were 0.15 to 0.9 eV too low.", "No run was made at a negative charge, since the search stops where PBEsol shows no level of the defect's own for more electrons, so such a state isn't ruled out.", "With the Fermi level less than 0.22 eV above the valence-band top its energy is below zero, so it would form until it had pushed the Fermi level back.", "Another form of this crystal is 2 meV per atom lower, so this one may be unstable to a distortion that this supercell can't hold."], "on_the_method": {"known_error": "This sort of defect wasn't checked systematically, but donors' levels deeper than 0.1 eV were 0.4 eV from measured ones on average, and anion vacancies' 0.6 eV; formation energies were 0.5 eV off for Schottky and Frenkel pairs, nearly all in halides, and a like calculation of neutral oxygen vacancies was 0.8 eV off."}}, "run_times": {"this_property": ["Our DFT code, r²SCAN single point, 2 runs (10 atoms): 12 s (36 k-points) and 25 s (144 k-points) on 4 vCPUs (AMD EPYC).", "Our DFT code, r²SCAN single point with band energies, 2 runs (10 atoms, 36 k-points): 18 s (bands at 17 k-points) and 36 s (bands at 62 k-points) on 4 vCPUs (AMD EPYC).", "Our DFT code, HSE06 single point with band energies (10 atoms, 48 k-points, bands at 2 k-points): 2.8 min on 16 vCPUs (AMD EPYC).", "Our DFT code, r²SCAN single point with band energies (10 atoms, 80 k-points, bands at 4 k-points): 18 s on 4 vCPUs (AMD EPYC).", "Our DFT code, r²SCAN DFPT Γ-point phonons, permittivity and Born charges with their ground state (10 atoms, 80 k-points, further k-points of its own for the field's response): 79 s on 16 vCPUs (AMD EPYC).", "pydefect, finite-size charge corrections, 9 runs: 2 to 3 s each on 4 vCPUs, summing to 22 s.", "Its runs, timed or not, include those on the perfect crystal, and any on an element, but not those behind its hull of competing phases."]}}